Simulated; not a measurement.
{"formula": "SrMgGa3", "space_group": "I-4m2", "property": "relaxed structure and formation energy", "method": {"name": "r²SCAN", "program": "dft", "known_error": "On alloys and other crystals with few anions or none in our tests, it missed measured formation enthalpies by 0.05 eV per atom and volumes by 1.5% on average. Its competing phases and elements may have used one too. Put on one zero, their energies agreed within 0.13 meV per atom in nine of ten, but about one magnetic run in fifty ended in another state."}, "notes": ["A learned potential took the relaxation's first steps, and DFT finished it. No distortion of lower symmetry was looked for, except any that an order of spins or orbitals brings, so the crystal may be unstable against one.", "The hull is built from a list of measured and predicted phases of these elements, in the same method. Most of those were relaxed by a learned potential and then loosely by DFT, which in a few left the potential's cell as it was.", "The states at the Fermi level are averaged over about 0.1 eV.", "A label such as Ga1 counts that element's sites, in the structure's order.", "Our list of phases has no other structure of this formula, so none was compared."], "structure": {"cell": {"a": 4.38, "c": 11.451}, "sites": [["Sr", "2a", 0, 0, 0], ["Mg", "2c", 0, 0.5, 0.25], ["Ga", "2d", 0, 0.5, 0.75], ["Ga", "4e", 0, 0, 0.3892]], "relaxed_in": "r²SCAN", "before_relaxation": {"source": "a calculated one from the Open Quantum Materials Database", "space_group": "I-4m2", "cell": {"a": 4.423, "c": 11.542}, "sites": [["Sr", "2a", 0, 0, 0], ["Mg", "2c", 0, 0.5, 0.25], ["Ga", "2d", 0, 0.5, 0.75], ["Ga", "4e", 0, 0, 0.3893]]}}, "values": {"formation_energy_eV_per_atom": -0.461, "energy_above_hull_meV_per_atom": 0, "cohesive_energy_eV_per_atom": 2.87, "band_gap_eV": 0.0, "states_at_fermi_level_per_eV_per_atom": 0.25, "unenhanced_sommerfeld_coefficient_mJ_per_K2_per_mol_of_atoms": 0.59, "density_g_per_cm3": 4.85, "volume_Å3_per_atom": 21.97, "magnetic_order": "none", "dimensions_of_bonding": 3, "is_polar": false, "nearest_neighbours_Å": {"Ga–Ga": 2.54, "Mg–Ga": 2.71, "Sr–Ga": 3.35}, "neighbours": {"Sr": "12 Ga (8 at 3.35 and 4 at 3.60 Å) and 4 Mg at 3.60 Å", "Mg": "8 Ga (4 at 2.71 and 4 at 3.10 Å) and 4 Sr at 3.60 Å [distorted cuboctahedron]", "Ga1": "4 Ga at 2.71 Å, 4 Mg at 3.10 Å and 4 Sr at 3.60 Å [distorted cuboctahedron]", "Ga2": "3 Ga (1 at 2.54 and 2 at 2.71 Å), 2 Mg at 2.71 Å and 4 Sr at 3.35 Å"}, "lowest_mixture_of_other_formulas": [{"formula": "Sr2MgGa7", "space_group": "P-4m2", "share_of_atoms": 0.667, "formation_energy_eV_per_atom": -0.469, "structure_is_from": "Alexandria"}, {"formula": "SrMg2Ga2", "space_group": "I4/mmm", "share_of_atoms": 0.333, "formation_energy_eV_per_atom": -0.39, "structure_is_from": "OQMD"}], "energy_above_that_mixture_meV_per_atom": -18}, "notes_on_the_results": {"notes": ["The formation energy is relative to fcc Sr (ferromagnetic in r²SCAN, unlike the real metal; the moments lower it by about 8 meV per atom), hcp Mg and α-Ga.", "The relaxed crystal is itself among the listed phases, one built by analogy with a form of SrMgIn₃.", "No moments survive from a start with parallel spins."]}, "run_times": {"relaxation_and_ground_state": ["The learned potential PET-MAD, first guess at the structure, which DFT may not use (5 atoms): 10 s on 4 vCPUs (AMD EPYC).", "r²SCAN single point, 4 runs (5 atoms): from 7 s (288 k-points, light settings) to 13 s (864 k-points) on 4 vCPUs (AMD EPYC), summing to 40 s.", "r²SCAN relaxation (5 atoms, 400 k-points, 6 steps): 18 s on 4 vCPUs (AMD EPYC).", "r²SCAN relaxation (5 atoms, 864 k-points, 5 steps): 16 s on 16 vCPUs (AMD EPYC).", "r²SCAN single point with band energies (5 atoms, 400 k-points, bands at 184 k-points): 25 s on 4 vCPUs (AMD EPYC).", "Together these used 10 vCPU-minutes."]}}